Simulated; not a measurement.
{"material": "amorphous Si₄₀Al₃₁Ti₁₉B₁₀ oxide", "nominal_atomic_percent": {"Al": 11.09, "B": 3.58, "O": 64.22, "Si": 14.31, "Ti": 6.8}, "how_its_cells_were_made": "The learned potential PET-MAD-S 1.6 cooled 6 melts of about 99 atoms (starting temperature 3900 to 4400 K) at 110 to 120 K/ps, with its pressure corrected to DFT's, to 45% of their starting temperature, and then to 300 K in a few ps. VASP, in r²SCAN+rVV10 without spin, then relaxed each glass's atoms and volume at 0 K. Springs kept the hot anions from pairing. So fast a quench leaves more disorder than a real glass has, and the composition may really crystallise or unmix.", "cell": "Number 2 of 6. One cell's values scatter about the glass's.", "atoms_in_the_cell": {"Al": 10, "B": 4, "O": 63, "Si": 14, "Ti": 7}, "structure": {"method": "A learned potential's quench, last relaxed in r²SCAN+rVV10 by our DFT code.", "cubic_cell_side_angstrom": 10.542, "positions_angstrom": {"Al": [[8.9, 2.28, 8.96], [1.88, 6.03, 1.4], [10.19, 3.74, 0.78], [6.59, 7.09, 2.78], [4.85, 2.18, 4.46], [2.73, 0.66, 9.24], [9.8, 6.06, 5.59], [5.41, 10.07, 3.17], [9.25, 8.92, 5.39], [3.33, 4.49, 5.28]], "B": [[9.7, 0.94, 1.71], [2.33, 1.19, 3.65], [3.11, 10.23, 1.26], [7.13, 4.13, 2.91]], "O": [[2.27, 9.62, 6.22], [6.75, 9.97, 8.86], [7.78, 6.79, 10.29], [10.34, 2.19, 5.17], [1.11, 2.68, 7.29], [10.33, 6.43, 9.6], [6.77, 9.01, 2.86], [2.4, 2.18, 2.72], [7.83, 3.23, 3.68], [3.96, 3.72, 1.06], [10.16, 10.21, 1.58], [10.21, 7.71, 6.17], [2.15, 9.25, 1.33], [6.03, 1.25, 3.44], [4.07, 10.03, 9.48], [5.69, 6.51, 1.31], [1.82, 3.76, 4.91], [4.5, 3.83, 3.96], [2.75, 0.83, 0.54], [5.33, 2.7, 8.7], [1.33, 4.3, 1.09], [5.77, 5.15, 9.64], [8.39, 0.88, 2.35], [4.24, 10.2, 1.97], [8.95, 0.71, 9.68], [3.28, 6.2, 5.24], [8.06, 5.87, 5.43], [2.24, 2.52, 9.57], [1.29, 10.35, 8.61], [8.4, 7.24, 2.42], [9.92, 10.28, 6.35], [8.77, 2.01, 7.28], [6.79, 4.33, 7.34], [10.31, 3.32, 9.53], [5.45, 7.77, 9.47], [7.71, 3.32, 9.65], [2.35, 6.62, 10.41], [9.79, 9.02, 3.71], [5.35, 1.73, 6.08], [8.13, 0.9, 4.94], [10.22, 5.84, 3.93], [3.5, 1.2, 7.61], [6.41, 3.64, 1.84], [9.12, 8.67, 8.88], [6.7, 5.36, 3.3], [5.91, 6.7, 6.67], [10.35, 4.67, 6.42], [8.3, 6.37, 7.87], [7.5, 8.71, 5.57], [7.93, 9.3, 0.54], [9.27, 4.94, 1.59], [10.27, 2.11, 1.4], [2.4, 8.17, 3.74], [1.58, 7.63, 8.08], [4.96, 9.21, 7.19], [3.27, 5.99, 2.56], [4.85, 9.71, 4.79], [3.89, 3.78, 6.75], [1.68, 4.96, 8.56], [1.46, 0.17, 3.59], [5.11, 7.37, 3.89], [3.33, 1.23, 4.62], [0.48, 7.06, 1.88]], "Si": [[7.65, 1.63, 3.6], [9.72, 6.21, 2.48], [0.62, 3.41, 5.89], [4.55, 2.46, 7.31], [1.22, 3.44, 8.69], [6.17, 6.58, 10.28], [7.25, 5.78, 6.78], [8.91, 7.06, 9.17], [5.28, 9.25, 8.83], [3.48, 6.99, 3.88], [9.32, 1.25, 6.02], [1.39, 6.45, 9.15], [8.21, 9.86, 9.58], [6.44, 3.88, 8.87]], "Ti": [[5.83, 8.23, 5.73], [0.88, 9.16, 7.39], [3.78, 10.47, 6.15], [8.56, 9.19, 2.21], [4.94, 4.69, 2.19], [2.47, 2.72, 1.01], [1.11, 9.1, 2.81]]}}, "density": {"method": "The volume that VASP's r²SCAN+rVV10 gave after the learned potential's quench.", "known_error": "It was 4% from the measured density (root mean square) in 45 oxide glasses and dense films.", "g_per_cm3": 2.9}, "thermal_conductivity": {"method": "Calculated by the harmonic theory of Allen and Feldman, in r²SCAN+rVV10 without spin, by our plane-wave PAW DFT code. That relaxed the cell's atoms again at its volume, to 0.003 eV/Å, and found its force constants by perturbation theory, at 500 eV and Γ. They were interpolated to 4×4×4 wavevectors, with the long-ranged forces of the Born charges. A mode's diffusivity sums its couplings to the others by the heat flux, and we gave that sum's delta function a Gaussian's standard deviation of 1.5 meV, which is four spacings of the lower half of the modes. The modes have Bose–Einstein statistics, and the structure is frozen at every temperature. Anharmonicity, the long free paths of sound waves, any electrons' heat and a film's interfaces are left out.", "known_error": "It usually reads low, and it failed its check on films. For about 55 bulk oxide glasses at room temperature, it gave a median 0.8 of the measured value, and 0.65 to 1.1 for eight in ten. About a quarter of those were measured as diffusivities, which we multiplied by our own heat capacities. For 19 oxide and nitride films the median was 0.8 too, but that range was 0.5 to 1.6, and it predicted the changes between one laboratory's films no better than assuming none. In–Zn and In–Ga–Zn oxides read 0.45 to 0.75, and no oxide of Hf or Zr could be checked. Other temperatures are nearly unchecked, and the cold values can be much lower still, as Si₃N₄'s was at 100 K.", "at_300_k_w_per_m_k": 1.03, "along_x_y_and_z_at_300_k_w_per_m_k": [0.952, 1.21, 0.913], "by_temperature_w_per_m_k": {"100 K": 0.479, "150 K": 0.691, "200 K": 0.84, "250 K": 0.947, "300 K": 1.03, "400 K": 1.13, "500 K": 1.2, "600 K": 1.24}}, "dielectric_response": {"method": "Perturbation theory in r²SCAN+rVV10 by our DFT code, on a shifted 2×2×2 mesh, with the ions' part from the harmonic modes at Γ. One soft mode can dominate that part in a cell.", "known_error": "These weren't themselves checked against measurements. In 356 oxide cells both constants were a median 2% above those of a method in VASP, whose static constant erred by about 25% against measured oxides. That one was 1.6 to 1.8 times too high for five of nine films with much La or Zr, and only 0.4 to 0.6 of the four highest measured constants, those of Nb₂O₅, SrTa₂O₆, LaLuO₃ and a bismuth borate.", "electronic_dielectric_constant": 3.0, "static_dielectric_constant": 7.62, "mean_born_charges_e": {"Al": 2.9, "B": 2.51, "O": -1.85, "Si": 3.38, "Ti": 4.35}}, "run_times": ["r²SCAN+rVV10 relaxation, perturbation theory with a field and Allen–Feldman sums in our DFT code (98 atoms): 386 s on 16 vCPUs (AMD EPYC)."]}